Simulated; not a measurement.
{"formula": "LaSCl", "space_group": "P4/nmm", "property": "orbital make-up of the electronic states", "method": {"name": "r²SCAN+rVV10, with Löwdin's projections of the states", "program": "our DFT code", "known_error": "In our tests on 61 crystals, our DFT code and VASP agreed within 0.05 eV on a centre and 1 point on a share nine times in ten, but another choice of orbitals often changes a share by 10 to 60% of itself, and typically moves a centre by 0.1 eV, or by 0.3 for an early metal's d and 0.7 for a metal's p."}, "notes": ["Our DFT code projects the states on free atoms' orbitals, made orthogonal by Löwdin's method, and our own script averages over energy, so counts and shares are approximate.", "A shell's centre is the mean energy of the middle 80% of its filled states, over all its element's atoms, and its marks are the means around their 10% and 90% points. Its count includes its share of the bonds, so a formally empty shell has one too.", "Energies are from the valence-band top, and states are counted down to −12 eV, or −17 for La 5d, S 3p and Cl 3p. A shell may have gaps between its marks, so its centre is a mean and needn't be a level. Weight in a distant band can pull a mark far out, and the centre too.", "The shares of the highest filled and the lowest empty state are means over any states that are degenerate with them. Those within 0.3 eV can differ, since a flatter band nearby can outweigh that state.", "The rest of the states lies in shells that aren't named, such as most elements' outer s, or in no orbital, as between the atoms. Most metals' empty p shells aren't projected on, so their neighbours' counts and shares take in part of that weight.", "The d shell of La is wide enough to take in part of the neighbours' states, so its weight in the filled states can be too high.", "The f shell of La is empty in the free atom, so its count is mixed in from other states, and its weight in the filled states depends much on the projection.", "r²SCAN puts the empty f levels of La too low, so their share of the lowest empty states can be too high.", "The remaining notes are on the crystal's structure and ground state.", "The gap in r²SCAN+rVV10 is typically 20 to 30% too narrow, by our tests."], "values": {"filled_shells": {"La 5d": {"electrons_per_atom": 1.6, "centre_eV": null, "lower_mark_eV": null, "upper_mark_eV": -0.8}, "La 4f": {"electrons_per_atom": 0.2, "centre_eV": -1.33, "lower_mark_eV": -4.2, "upper_mark_eV": -0.3}, "S 3p": {"electrons_per_atom": 4.7, "centre_eV": -1.42, "lower_mark_eV": -3.0, "upper_mark_eV": -0.3}, "Cl 3p": {"electrons_per_atom": 5.5, "centre_eV": -3.22, "lower_mark_eV": -4.1, "upper_mark_eV": -1.8}}, "shares_within_0.3_eV_of_the_valence_band_top_percent": {"S 3p": 80, "La 5d": 10, "La 4f": 5, "Cl 3p": 2, "the rest": 2}, "shares_within_0.3_eV_of_the_conduction_band_bottom_percent": {"La 4f": 59, "La 5d": 34, "S 3p": 1, "Cl 3p": 1, "the rest": 6}, "shares_of_the_highest_filled_state_percent": {"S 3p": 82, "La 5d": 8, "La 4f": 5, "Cl 3p": 3, "the rest": 2}, "shares_of_the_lowest_empty_state_percent": {"La 5d": 71, "La 4f": 23, "the rest": 6}}, "structure": {"origin_choice": 2, "cell": {"a": 4.85, "c": 6.892}, "sites": [["La", "2c", 0.25, 0.25, 0.2163], ["S", "2a", 0.75, 0.25, 0], ["Cl", "2b", 0.75, 0.25, 0.5]], "relaxed_in": "r²SCAN+rVV10", "starting_structure": "a calculated one from the Materials Project"}, "ground_state": {"method": "r²SCAN+rVV10", "program": "our DFT code", "energy_above_hull_meV_per_atom": 29, "magnetic_order": "none"}, "notes_on_the_results": {"notes": ["Part of La 5d lies far down, among the s bands, which pull its lower mark down to −12.2 eV, and can pull its centre too, which comes out at −3.49 eV, so neither is given as a value.", "The remaining notes are on the crystal's structure and ground state.", "The crystal's relaxation began in space group Pbcm with 72 atoms in the primitive cell, and ended within 0.03 Å of the higher symmetry of space group P4/nmm.", "Another structure of this formula, one built by analogy with a form of DySCl, in space group P2_1/c, lies 18 meV per atom below the crystal."]}, "run_times": {"this_property": ["Our DFT code, r²SCAN+rVV10 single point with density of states (6 atoms, 100 k-points, 1,152-point k-mesh for the density of states): 12 s on 16 vCPUs (Intel Xeon)."]}}